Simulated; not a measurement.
{"formula": "YScZn", "space_group": "P6_3/mmc", "property": "plasma frequency and Fermi velocity", "method": {"name": "r²SCAN", "program": "The DFT code and BoltzTraP2 26.3.1", "known_error": "In our tests on 28 metals, its plasma frequencies missed the measured ones by 13% in the median and were mostly too high, most of all in the magnets Fe and FeSn, at 1.7 and 2.6 times the measured."}, "notes": ["BoltzTraP2 interpolated the bands from 770 irreducible k-points. The sums over the Fermi surface are at 300 K, without spin–orbit coupling. The plasma frequency is Drude's, unscreened. All electrons are taken to have one mean free path λ, which isn't calculated. Correlations that make electrons heavier are left out."], "caution": "Some of these results are doubtful; see the notes after them.", "values": {"plasma_frequency_eV": 1.34, "rms_fermi_velocity_1e5_m_per_s": 2.84, "resistivity_times_mean_free_path_1e-16_ohm_m2": 83.0, "lowest_plasma_frequency_eV": 1.19, "highest_plasma_frequency_eV": 1.59, "resistivity_times_mean_free_path_along_best_axis_1e-16_ohm_m2": 59.5, "resistivity_times_mean_free_path_along_worst_axis_1e-16_ohm_m2": 103}, "structure": {"cell": {"a": 4.973, "c": 6.415}, "sites": [["Y", "2c", "1/3", "2/3", 0.25], ["Sc", "2a", 0, 0, 0], ["Zn", "2d", "1/3", "2/3", 0.75]], "relaxed_in": "r²SCAN", "starting_structure": "a calculated one from the Alexandria database"}, "ground_state": {"method": "r²SCAN", "program": "dft", "energy_above_hull_meV_per_atom": 40, "magnetic_order": "none"}, "notes_on_the_results": {"notes": ["The plasma frequency is 1.19 eV in the ab plane and 1.59 along c, with a root mean square of 1.34. On their own k-mesh, these sums have 0.19 states per eV and atom at the Fermi level.", "The resistivity times λ is 103 × 10⁻¹⁶ Ω m² in the ab plane and 59.5 along c, with a harmonic mean of 83.0.", "In this method it has few carriers, whose number rests on a slight overlap of the bands, so these figures are only rough.", "The remaining notes are on the crystal's structure and ground state.", "Another structure of this formula, one from OQMD in space group Pnma, lies 36 meV per atom below the crystal."]}, "run_times": {"this_property": ["r²SCAN single point with band energies, 2 runs (6 atoms, 384 k-points): 16 s (bands at 70 k-points) and 17 s (bands at 126 k-points) on 4 vCPUs (Intel Xeon).", "r²SCAN single point with band energies, 5 runs (6 atoms, 384 k-points): from 5 s (bands at 320 k-points) to 13 s (bands at 770 k-points) on 16 vCPUs (Intel Xeon), summing to 46 s.", "BoltzTraP2, band interpolation and Boltzmann transport, 4 runs (6 atoms, 7 bands): from 4 s (70 irreducible k-points) to 8 s (770 irreducible k-points) on 4 vCPUs (AMD EPYC), summing to 21 s.", "Together these used 16 vCPU-minutes."]}}